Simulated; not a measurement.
{"formula": "NdOsO4", "space_group": "Pna2_1", "property": "Bader charges", "method": {"name": "r²SCAN, with Bader's analysis of the density", "program": "our DFT code", "known_error": "In our tests on ten compounds of lanthanides with 4f in the core, our DFT code's charge on the lanthanide was 0.03 to 0.08 e higher than VASP's, and no other element's differed by more."}, "notes": ["Sites are numbered by element in the order of the structure's list, and are given only where an element's atoms differ by 0.05 e or more.", "A Bader charge is not an oxidation state: in a salt it's usually smaller, and in an alloy it also counts how the atoms share the space.", "Our own script averages the atoms' charges, and gives any maximum of the density on a bond between two like atoms of a non-metal or metalloid to those atoms.", "The values leave out spin–orbit coupling.", "The remaining notes are on the crystal's structure and ground state.", "Nd is calculated as trivalent, with its 4f electrons held in the core, so their moment and levels are left out. Its PAW file is pslibrary's, regenerated with an added f projector that was set by agreement with VASP.", "With spin–orbit coupling a gap in r²SCAN is usually too narrow, so it needn't be nearer the real one than the gap without.", "The ground state's values with spin–orbit coupling are our DFT code's without it, plus the changes that VASP finds in r²SCAN, since our DFT code can't add it with our PAW files that hold 4f electrons in the core.", "The magnetic orders were compared without spin–orbit coupling, which is strong on Os, and can change which is lowest.", "r²SCAN can choose the wrong magnetic order, or give one to a crystal that really has none."], "caution": "The crystal's structure or ground state is in some doubt; see the notes after the results.", "values": {"mean_charges_e": {"Nd": 2.27, "Os": 2.37, "O": -1.16}, "charges_of_unlike_sites_e": {"O1": -1.25, "O2": -1.24, "O3": -1.25, "O4": -1.15, "O5": -1.1, "O6": -1.1, "O7": -1.09, "O8": -1.09}, "mean_basin_volumes_Å3": {"Nd": 16.3, "Os": 10.9, "O": 12.6}}, "structure": {"cell": {"a": 14.919, "b": 7.559, "c": 5.493}, "sites": [["Nd", "4a", 0.0619, 0.123, 0], ["Nd", "4a", 0.0992, 0.6197, 0.0608], ["Os", "4a", 0.1655, 0.3732, 0.5656], ["Os", "4a", 0.1686, 0.8736, 0.5718], ["O", "4a", 0.0517, 0.3993, 0.7516], ["O", "4a", 0.0597, 0.8445, 0.7687], ["O", "4a", 0.0841, 0.8968, 0.2949], ["O", "4a", 0.1041, 0.3417, 0.2701], ["O", "4a", 0.1612, 0.1237, 0.6497], ["O", "4a", 0.1681, 0.6241, 0.479], ["O", "4a", 0.2219, 0.8268, 0.8931], ["O", "4a", 0.2266, 0.4215, 0.8762]], "relaxed_in": "r²SCAN", "starting_structure": "a measured one from the Crystallography Open Database"}, "ground_state": {"method": "r²SCAN", "program": "our DFT code", "energy_above_hull_meV_per_atom": 0, "magnetic_order_without_4f_moments": "ferrimagnetic"}, "notes_on_the_results": {"notes": ["The remaining notes are on the crystal's structure and ground state.", "The ground state's band edges weren't searched for again with spin–orbit coupling, so its gap with that may be too wide.", "Without a U, the gap in r²SCAN of a compound with moments on an open d shell can be several times too narrow."]}, "run_times": {"this_property": ["Our DFT code, r²SCAN single point with Bader charges (48 atoms, 64 k-points, spin-polarised): 2.8 min on 16 vCPUs (AMD EPYC)."]}}